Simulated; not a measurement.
{"formula": "Ba3Si2P4", "space_group": "C2/c", "property": "band gap under pressure", "method": {"name": "r²SCAN+rVV10, from cells of slightly less and more volume with the shape and atoms relaxed, at 0 K", "program": "dft", "known_error": "In our tests of r²SCAN on nine mostly stiff crystals without moments, the gap's dE/d ln V was on average 1.0 eV from the measured one and its dE/dP 7 meV per GPa, though a soft crystal's error per GPa can be many times that."}, "caution": "The crystal's structure or ground state is in some doubt; see the notes after the results.", "values": {"gap_slope_with_pressure_meV_per_GPa": -72.9, "gap_slope_with_log_volume_eV": 3.25, "least_direct_gap_slope_with_log_volume_eV": 3.14, "hydrostatic_bulk_modulus_GPa": 44.6}, "structure": {"cell": {"a": 15.71, "b": 8.92, "c": 6.864, "beta": 95.62}, "sites": [["Ba", "4e", 0, 0.005, 0.25], ["Ba", "8f", 0.1254, 0.3718, 0.5376], ["Si", "8f", 0.1919, 0.1556, 0.9991], ["P", "8f", 0.0716, 0.2787, 0.0153], ["P", "8f", 0.2094, 0.0589, 0.6872]], "relaxed_in": "r²SCAN+rVV10", "starting_structure": "a calculated one from the Alexandria database"}, "ground_state": {"method": "r²SCAN+rVV10", "program": "dft", "energy_above_hull_meV_per_atom": 99, "band_gap_eV": 0.67, "magnetic_order": "none"}, "notes_on_the_results": {"notes": ["With 2% less and more volume (steps of 0.02 in ln V), and the shape and atoms relaxed, the pressure changes by +0.92 and −0.86 GPa, which is a bulk modulus of 44.6 GPa. Each 1% of volume changes a by 0.28%, b by −0.06% and c by 0.72%, and the angles too.", "The r²SCAN+rVV10 gap changes by −62 meV when squeezed and by +68 meV when stretched, so dE/d ln V is 3.25 eV and dE/dP is −72.9 meV per GPa.", "The least direct gap changes by −60 meV when squeezed and by +66 meV when stretched, so its dE/d ln V is 3.14 eV and its dE/dP is −70.4 meV per GPa.", "The remaining notes are on the crystal's structure and ground state.", "Another structure of this formula, one built by analogy with a form of Ba₃Si₂As₄, in space group C2/c too but with its atoms arranged differently, lies 94 meV per atom below the crystal.", "At its size, the gap in r²SCAN+rVV10 is typically 20 to 40% too narrow, by our tests, and can be under half the real one."]}, "run_times": {"this_property": ["r²SCAN+rVV10 relaxation in a fixed cell, 7 runs (18 atoms, 90 k-points): from 9 s (4 steps) to 57 s (6 steps) on 16 vCPUs, summing to 2.9 min.", "r²SCAN+rVV10 single point with band energies, 3 runs (18 atoms, 48 k-points): from 5 s to 20 s (both of those: bands at 31 k-points) on 16 vCPUs, summing to 40 s.", "Together these used 57 vCPU-minutes."]}}